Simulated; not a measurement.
{"formula": "Ca2Fe2O5", "space_group": "Ima2", "property": "band gap and magnetic moments under pressure", "method": {"name": "r²SCAN+U (U = 2.5 eV on Fe), from cells of slightly less and more volume with the shape and atoms relaxed, at 0 K", "program": "dft", "known_error": "In our tests of r²SCAN on nine mostly stiff crystals without moments, the gap's dE/d ln V was on average 1.0 eV from the measured one and its dE/dP 7 meV per GPa, though a soft crystal's error per GPa can be many times that, and those tests say nothing of a magnet's slopes."}, "notes": ["The remaining notes are on the crystal's structure and ground state.", "In our tests on oxides, the gap in r²SCAN with a U missed measured ones by 0.5 eV on average, and was about as often too wide as too narrow.", "r²SCAN+U can choose the wrong magnetic order, or give one to a crystal that really has none."], "structure": {"cell": {"a": 14.662, "b": 5.623, "c": 5.425}, "sites": [["Ca", "8c", 0.107, 0.0264, 0], ["Fe", "4a", 0, 0, 0.4863], ["Fe", "4b", 0.25, 0.5679, 0.0356], ["O", "4b", 0.25, 0.6236, 0.3852], ["O", "8c", 0.0158, 0.7455, 0.2377], ["O", "8c", 0.1405, 0.0738, 0.4543]], "relaxed_in": "r²SCAN+U (U = 2.5 eV on Fe)", "starting_structure": "a calculated one from the Materials Project"}, "values": {"gap_slope_with_pressure_meV_per_GPa": -21.5, "gap_slope_with_log_volume_eV": 2.94, "least_direct_gap_slope_with_log_volume_eV": 2.54, "log_moment_slope_with_log_volume": 0.09, "hydrostatic_bulk_modulus_GPa": 137}, "ground_state": {"method": "r²SCAN+U", "program": "dft", "energy_above_hull_meV_per_atom": 0, "band_gap_eV": 2.18, "magnetic_order": "antiferromagnetic"}, "notes_on_the_results": {"notes": ["With 2% less and more volume (steps of 0.02 in ln V), and the shape and atoms relaxed, in the same magnetic order, the pressure changes by +2.85 and −2.61 GPa, which is a bulk modulus of 137 GPa. Each 1% of volume changes a by 0.36%, b by 0.29% and c by 0.36%.", "The r²SCAN+U gap changes by −60 meV when squeezed and by +58 meV when stretched, so dE/d ln V is 2.94 eV and dE/dP is −21.5 meV per GPa.", "The least direct gap changes by −52 meV when squeezed and by +49 meV when stretched, so its dE/d ln V is 2.54 eV and its dE/dP is −18.6 meV per GPa.", "The integral of the spin density's size, which is 0.98 μB per atom, changes by −0.18% when squeezed and by +0.17% when stretched, so d ln m/d ln V is 0.09."]}, "run_times": {"this_property": ["r²SCAN+U relaxation in a fixed cell, 6 runs (36 atoms, 100 k-points, spin-polarised): from 53 s (2 steps) to 2.2 min (4 steps) on 16 vCPUs (AMD EPYC), summing to 8.2 min.", "r²SCAN+U single point with band energies, 3 runs (36 atoms, 100 k-points, spin-polarised): from 79 s (bands at 49 k-points) to 91 s (bands at 55 k-points) on 16 vCPUs (AMD EPYC), summing to 4.2 min.", "Together these used 3.3 vCPU-hours."]}}